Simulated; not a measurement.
{"formula": "Zr6CoAl2", "space_group": "P-62m", "property": "a calculation that gave no result", "of": {"calculation": "magnetocrystalline anisotropy", "settings": {"functional": "r2SCAN", "self-consistent": false}}, "method": {"name": "magnetocrystalline anisotropy, for the crystal as relaxed in r²SCAN", "program": "dft"}, "notes": ["The remaining notes are on the crystal's structure and ground state.", "r²SCAN puts the magnetic metals Cr, Fe and Co too low in energy beside many of their compounds, so one that has been made can seem unstable, most of all where that element is among its competing phases."], "caution": "The crystal's structure or ground state is in some doubt; see the notes after the results.", "structure": {"cell": {"a": 7.929, "c": 3.336}, "sites": [["Zr", "3f", 0.4018, 0, 0], ["Zr", "3g", 0.752, 0, 0.5], ["Co", "1a", 0, 0, 0], ["Al", "2d", "1/3", "2/3", 0.5]], "relaxed_in": "r²SCAN", "starting_structure": "a calculated one from the Materials Project"}, "ground_state": {"method": "r²SCAN", "program": "dft", "energy_above_hull_meV_per_atom": 9, "magnetic_order": "ferromagnetic", "kind_of_order_is_decided_in_this_method": false}, "notes_on_the_results": {"notes": ["The anisotropy is not settled, since the spins' response to spin–orbit coupling could not be solved.", "The remaining notes are on the crystal's structure and ground state.", "The magnetic order is undecided, since the lowest states are too close to rank with confidence. DFT often gives a metal weak moments that the real one lacks, so this one's may not be real."]}, "run_times": {"this_calculation": ["r²SCAN single point with force-theorem magnetic anisotropy, stopped by an error (9 atoms, 275 k-points, spin-polarised): 21 s on 16 vCPUs (AMD EPYC)."]}}